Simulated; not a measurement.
{"formula": "Sc3Zr3FeTe2", "space_group": "P-62m", "property": "magnetic ground state among collinear orders", "method": {"name": "r²SCAN", "program": "dft", "known_error": "On metals of V to Ni other than oxides and halides in our tests, it told rightly whether a magnet has a net moment or is an antiferromagnet in 82 of 96, made strong magnets' net moments 14% too large on average, and gave moments to 13 of 22 that have no magnetic order. Its competing phases and elements may have used any of our builds. Put on one zero, their energies agreed within 0.13 meV per atom in nine of ten, but about one magnetic run in fifty ended in another state."}, "notes": ["The moments are spins alone, and a site's is that within a sphere whose radius is about 0.4 of its atom's shortest bond.", "The values with spin–orbit coupling rest on a further run, with no atom moved and the spins started along c. All the others leave it out.", "Plain r²SCAN's moments in the antiferromagnetic metals that we tested were about right where the measured ones are large, but 1 to 2 μB too high where those are about 2 μB or less. Plain r²SCAN also gives moments, small or large, to many metals that have no magnetic order."], "caution": "Some of these results are doubtful; see the notes after them.", "structure": {"cell": {"a": 7.791, "c": 3.731}, "sites": [["Sc", "3f", 0.396, 0, 0], ["Zr", "3g", 0.7629, 0, 0.5], ["Fe", "1a", 0, 0, 0], ["Te", "2d", "1/3", "2/3", 0.5]], "relaxed_in": "r²SCAN", "starting_structure": "a calculated one from the Open Quantum Materials Database"}, "values": {"magnetic_order": "antiferromagnetic", "kind_of_order_is_decided_in_this_method": true, "net_moment_μB_per_formula_unit": 0.0, "site_moments_μB": {"Sc": [0.05, -0.05], "Zr": [0.12, -0.12, 0.0], "Fe": [1.99, -1.99]}, "with_spin_orbit": {"sizes_of_spin_moments_μB": {"Fe": 1.96}}, "without_it_on_the_same_k_points": {"sizes_of_spin_moments_μB": {"Fe": 1.97}}, "list_of_orders": [{"order": "the ground state's order (spins opposed in half of the Fe–Fe pairs at 3.74 Å and none at 7.78 Å)", "energy_meV_per_magnetic_atom": -0.2}, {"order": "parallel spins", "energy_meV_per_magnetic_atom": 0}, {"order": "spins opposed in none of the Fe–Fe pairs at 3.74 Å and 1/3 at 7.78 Å", "energy_meV_per_magnetic_atom": 1.4}, {"order": "spins opposed in none of the Fe–Fe pairs at 3.74 Å and 2/3 at 7.78 Å", "energy_meV_per_magnetic_atom": 1.9}, {"order": "spins opposed in all of the Fe–Fe pairs at 3.74 Å and none at 7.78 Å", "energy_meV_per_magnetic_atom": 51}]}, "ground_state": {"method": "r²SCAN", "program": "dft", "energy_above_hull_meV_per_atom": 35}, "notes_on_the_results": {"notes": ["By their coarse meshes of k-points, the list's energies can be several meV off.", "Spins are opposed in half of the Fe–Fe pairs at 3.73 Å. The spins form (001) layers 3.7 Å apart, two up and two down.", "This is the lowest state found from 12 collinear starts. The list's distances and energies, per Fe, are from rougher runs with fewer k-points, on the structure relaxed from parallel spins. With the two compared states relaxed and with the full k-points, this state lies 4.5 meV per Fe below parallel spins. The list leaves out further states, from +12.5 up.", "By our own fit to the orders' energies, the couplings compete. So a non-collinear order, which this search leaves out, may be lower.", "In its magnetic order, a distortion shifts atoms by up to 0.04 Å, which is averaged out in the structure that is given."]}}